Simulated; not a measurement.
{"formula": "MnFe4Ir15", "space_group": "P4/mmm", "property": "Bader charges", "method": {"name": "r²SCAN, with Bader's analysis of the density", "program": "our DFT code", "known_error": "In our tests on over 100 crystals, our DFT code's and VASP's mean charges of an element differed by 0.01 e in the median, and by about 0.3 e at most, in perchlorates, where our DFT code's match a calculation with all the electrons."}, "notes": ["A Bader charge is not an oxidation state: in a salt it's usually smaller, and in an alloy it also counts how the atoms share the space.", "Our own script averages the atoms' charges, and gives any maximum of the density on a bond between two like atoms of a non-metal or metalloid to those atoms.", "Electrons between the atoms, as in an electride, count as an atom's unless the density has a maximum there.", "The values leave out spin–orbit coupling.", "The remaining notes are on the crystal's structure and ground state.", "r²SCAN puts the magnetic metals Cr, Fe and Co too low in energy beside many of their compounds, so one that has been made can seem unstable, most of all where that element is among its competing phases.", "r²SCAN can give a metal moments that are too large, or that the real one lacks, and can choose the wrong order."], "values": {"mean_charges_e": {"Mn": 1.03, "Fe": 0.92, "Ir": -0.31}, "mean_basin_volumes_Å3": {"Mn": 8.9, "Fe": 9.0, "Ir": 15.4}}, "structure": {"cell": {"a": 3.807, "c": 19.062}, "sites": [["Mn", "1a", 0, 0, 0], ["Fe", "2g", 0, 0, 0.2003], ["Fe", "2g", 0, 0, 0.4], ["Ir", "1c", 0.5, 0.5, 0], ["Ir", "2e", 0, 0.5, 0.5], ["Ir", "2h", 0.5, 0.5, 0.2004], ["Ir", "2h", 0.5, 0.5, 0.4], ["Ir", "4i", 0, 0.5, 0.1004], ["Ir", "4i", 0, 0.5, 0.3001]], "relaxed_in": "r²SCAN", "starting_structure": "a calculated one from the Alexandria database"}, "ground_state": {"method": "r²SCAN", "program": "our DFT code", "energy_above_hull_meV_per_atom": 26, "magnetic_order": "antiferromagnetic"}, "run_times": {"this_property": ["Our DFT code, r²SCAN single point with Bader charges (40 atoms, 392 k-points, spin-polarised): 18 min on 16 vCPUs (AMD EPYC)."]}}